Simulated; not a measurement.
{"formula": "Rh8Zn5B4", "space_group": "Cmmm", "property": "surface energy and work function", "of": {"face": "(1 3 0)", "terminations": ["Zn, with Rh at 0.19 Å beneath it as cut", "Zn, with B at 0.61 Å beneath it as cut"]}, "method": {"name": "r²SCAN on a slab", "program": "dft", "known_error": "In our r²SCAN tests, work functions were 0.2 eV too low on average and up to 0.7 (37 faces of 16 crystals), and five elements' mean surface energies within 21% of measurement; compounds' are untested."}, "notes": ["The surface stress is rough: in our test on one face of a metal, it went from 0.8 to 1.9 N/m with the mesh and the thickness.", "The slab's two sides differ, so its energy and stress are their means, and any pair of numbers is in the order of the terminations.", "The slab is bare and stoichiometric. A learned potential (PET-OMat) chose its cut and starting positions, from which r²SCAN relaxed it, with its middle held. A reconstruction may have been missed, and no other thickness was tried."], "values": {"mean_surface_energy_J_per_m2": 1.88, "work_function_eV": [4.4, 4.64], "mean_tensile_surface_stress_averaged_over_directions_N_per_m": 1.5, "outer_atoms_move_out_from_slab_middle_A": [{"Zn": -0.16}, {"Zn": -0.09}]}, "structure": {"cell": {"a": 8.422, "b": 16.947, "c": 2.838}, "sites": [["Rh", "4e", 0.25, 0.25, 0], ["Rh", "4i", 0, 0.1219, 0], ["Rh", "8p", 0.1736, 0.4072, 0], ["Zn", "2c", 0.5, 0, 0.5], ["Zn", "4h", 0.1466, 0, 0.5], ["Zn", "4j", 0, 0.304, 0.5], ["B", "8q", 0.1879, 0.155, 0.5]], "relaxed_in": "r²SCAN", "starting_structure": "a calculated one from the Materials Project", "slab": {"atoms": 51, "thickness_A": 14.1, "surface_cell": {"a": 2.84, "b": 15.21, "gamma": 90.0}}}, "ground_state": {"method": "r²SCAN", "program": "dft", "energy_above_hull_meV_per_atom": 5, "magnetic_order": "none"}, "notes_on_the_results": {"notes": ["The cut breaks 27.8 Rh–Zn (2.57 to 2.79 Å), 11.6 Rh–Rh (2.74 to 3.02 Å), 9.3 Rh–B (2.12 to 2.21 Å), 9.3 Zn–B (2.65 to 2.72 Å) and 2.3 Zn–Zn (2.47 Å) bonds per nm², for the two new faces together.", "Another cut of this face gives 1.9 J/m², as the mean of its two sides."]}, "run_times": {"this_property": ["The learned potential PET-OMat, first guess at the structure, which DFT may not use (17 atoms): 8 s on 4 vCPUs (AMD EPYC).", "The learned potential PET-OMat, screening and relaxations of candidate slabs, 3 runs (at most 112 atoms): from 1.9 min (1 face) to 5.6 min (13 faces) on 16 vCPUs (AMD EPYC), summing to 9.3 min.", "r²SCAN relaxation in a fixed cell, 6 runs (cell with vacuum): from 45 s (34 atoms, 65 k-points, 5 steps) to 99 s (68 atoms, 39 k-points, 6 steps) on 16 vCPUs (AMD EPYC), summing to 7.7 min.", "r²SCAN single point, 10 runs: from 34 s (17 atoms, 1,120 k-points) to 2.2 min (51 atoms, 80 k-points, cell with vacuum) on 16 vCPUs, summing to 12 min.", "Together these used 7.9 vCPU-hours.", "These runs were for 6 cuts of its faces together."]}}